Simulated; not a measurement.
{"formula": "SrLa2Co", "space_group": "R-3m", "property": "magnetic moments under pressure", "method": {"name": "r²SCAN, from cells of slightly less and more volume with the shape and atoms relaxed, at 0 K", "program": "dft", "known_error": "In our tests of r²SCAN on three strongly magnetic metals, the net moment's fall with pressure was within 12% of the measured one in two of them, but three times too small in YFe₂, and in 29 crystals whose d ln m/d ln V was 1 or more, another meta-GGA found no magnetic order in half, and typically differed by a factor of two in the rest."}, "notes": ["The remaining notes are on the crystal's structure and ground state.", "r²SCAN puts the magnetic metals Cr, Fe and Co too low in energy beside many of their compounds, so one that has been made can seem unstable, most of all where that element is among its competing phases."], "caution": "Some of these results are doubtful; see the notes after them.", "values": {"log_moment_slope_with_log_volume": null, "hydrostatic_bulk_modulus_GPa": 20.7}, "structure": {"cell": {"a": 4.111, "c": 30.48}, "sites": [["Sr", "3a", 0, 0, 0], ["La", "6c", 0, 0, 0.2139], ["Co", "3b", 0, 0, 0.5]], "relaxed_in": "r²SCAN", "starting_structure": "a calculated one from the Alexandria database"}, "ground_state": {"method": "r²SCAN", "program": "dft", "energy_above_hull_meV_per_atom": 97, "magnetic_order": "ferromagnetic", "kind_of_order_is_decided_in_this_method": false}, "notes_on_the_results": {"notes": ["With 2% less and more volume (steps of 0.02 in ln V), and the shape and atoms relaxed, in the same magnetic order, the pressure changes by +0.44 and −0.39 GPa, which is a bulk modulus of 20.7 GPa. Each 1% of volume changes a by 0.22% and c by 0.56%.", "The integral of the spin density's size, which is 0.16 μB per atom, changes by +6.16% when squeezed and by −18.34% when stretched. Those make no single slope, as where the spin state changes. The squeezed side alone gives a d ln m/d ln V of −3.08 and the stretched side −9.17, and neither counts as a result.", "The remaining notes are on the crystal's structure and ground state.", "Another structure of this formula, one from Alexandria in space group R3m, lies 7 meV per atom below the crystal.", "The magnetic order is undecided, since the lowest states are too close to rank with confidence. DFT often gives a metal weak moments that the real one lacks, so this one's may not be real."]}, "run_times": {"this_property": ["r²SCAN relaxation in a fixed cell, 5 runs (4 atoms, 2,000 k-points, spin-polarised): from 40 s (1 step) to 2.0 min (3 steps) on 16 vCPUs (Intel Xeon), summing to 5.4 min."]}}